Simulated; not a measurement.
{"formula": "BaPd4Ag8", "space_group": "I4/mmm", "property": "orbital make-up of the electronic states", "method": {"name": "r²SCAN, with Löwdin's projections of the states", "program": "our DFT code", "known_error": "In our tests on 61 crystals, our DFT code and VASP agreed within 0.05 eV on a centre and 1 point on a share nine times in ten, but another choice of orbitals often changes a share by 10 to 60% of itself, and typically moves a centre by 0.1 eV, or by 0.3 for an early metal's d and 0.7 for a metal's p."}, "notes": ["Our DFT code projects the states on free atoms' orbitals, made orthogonal by Löwdin's method, and our own script averages over energy, so counts and shares are approximate.", "A shell's centre is the mean energy of the middle 80% of its filled states, over all its element's atoms, and its marks are the means around their 10% and 90% points. Its count includes its share of the bonds, so a formally empty shell has one too.", "Energies are from the Fermi level, and states are counted down to −12 eV, or −17 for Ba 5p. A shell may have gaps between its marks, so its centre is a mean and needn't be a level. Weight in a distant band can pull a mark far out, and the centre too.", "Densities of states are of both spins, and are converged to about 5%, except beside narrow peaks and in dips. Those at the Fermi level are averaged over about 0.1 eV, so beside a steep edge they take in its tail.", "The empty d shell of Ba is projected on for the shares, and not for the counts.", "The d shell of Ba is wide enough to take in part of the neighbours' states, so its weight at the Fermi level can be too high.", "These states are calculated without spin–orbit coupling, which would split Ba 5p."], "caution": "Some of these results are doubtful; see the notes after them.", "values": {"filled_shells": {"Ba 5p": {"electrons_per_atom": 6.0, "centre_eV": -13.6, "lower_mark_eV": -13.6, "upper_mark_eV": -13.0}, "Pd 4d": {"electrons_per_atom": 9.5, "centre_eV": -2.33, "lower_mark_eV": -4.8, "upper_mark_eV": -1.1}, "Ag 4d": {"electrons_per_atom": 9.9, "centre_eV": -4.62, "lower_mark_eV": -5.6, "upper_mark_eV": -3.0}}, "states_at_the_fermi_level_per_eV_per_atom": 0.29, "mean_states_per_eV_per_atom_in_ranges_from_the_fermi_level": {"−1.5 to 0 eV": 0.59, "−0.3 to 0 eV": 0.27, "0 to 0.3 eV": 0.3, "0 to 1.5 eV": 0.3}, "shares_at_the_fermi_level_percent": {"Pd 4d": 26, "Ag 4d": 9, "Ba 5d": 8, "the rest": 58}, "states_at_the_fermi_level_per_eV_per_atom_of_its_element": {"Ba 5d": 0.29, "Pd 4d": 0.25, "Ag 4d": 0.041}}, "structure": {"cell": {"a": 9.417, "c": 5.487}, "sites": [["Ba", "2a", 0, 0, 0], ["Pd", "8f", 0.25, 0.25, 0.25], ["Ag", "8i", 0.3514, 0, 0], ["Ag", "8j", 0.2709, 0.5, 0]], "relaxed_in": "r²SCAN", "starting_structure": "a calculated one from the Alexandria database"}, "ground_state": {"method": "r²SCAN", "program": "our DFT code", "energy_above_hull_meV_per_atom": 21, "magnetic_order": "none"}, "notes_on_the_results": {"notes": ["Within 1.5 eV of the Fermi level the density of states, per eV and atom and averaged over about 0.1 eV, is highest (1.15) at the lower end of that range. Within 1.5 eV of the Fermi level it is lowest (0.23) at −0.30 eV.", "The rest of the states lies in shells that aren't named, such as most elements' outer s, or in no orbital, as between the atoms. At the Fermi level it is so large that the named shells are a poor description. Most metals' empty p shells aren't projected on, so their neighbours' counts and shares take in part of that weight."]}, "run_times": {"this_property": ["Our DFT code, r²SCAN single point with density of states, 2 runs (13 atoms, 8×8×8 k-mesh, 14×14×14 k-mesh for the density of states): 47 to 48 s each on 16 vCPUs (AMD EPYC).", "Of these, the runs added for the analysis of the shells (methods run: r²SCAN) used 13 vCPU-minutes.", "Of these, the runs added for the analysis of the Fermi level (methods run: r²SCAN) used 13 vCPU-minutes.", "A calculation may also rest on runs that weren't added for it."]}}